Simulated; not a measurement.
{"subject": "Diffusion of one Co adatom on Cu(111) with a quarter monolayer of Cl", "series": ["Adatoms on Cu(111) with a quarter monolayer of Cl, in which the adatom changes", "Co adatoms on Cu(111), with a quarter monolayer of an adsorbate, in which the adsorbate changes"], "substrate": "The cell has Cu₆₄Cl₄ and one adatom, in 10.07 × 10.07 Å at 60°, and is 23.2 Å high. It was cut from the fcc crystal (a = 3.561 Å in r²SCAN+rVV10), with close-packed rows along x, and its lowest 32 atoms are held. The added element's arrangement is a chosen model, p(2×2) and begun in the fcc hollows, and wasn't compared with others, such as mixed, clustered or misfitted ones. The clean slab was relaxed in each semilocal method, also from one random shake, which found nothing lower by over 0.02 eV. The lowest site's slab was also relaxed without its adatom. That found nothing lower in RPBE. It ended under that clean slab, by 0.13 eV in r²SCAN+rVV10 (with atoms moved by up to 2.5 Å) and 0.06 eV in PBEsol (with atoms moved by up to 1.5 Å). So there adsorption energies count from that reconstructed layer, which this cell's size may select, and whose arrangement the site may or may not share. The clean surface's other values, the changes from it and the names of places are of the first structure. No other reconstruction was tried, whatever the real face does.", "method": {"r²SCAN+rVV10": "Plane-wave PAW in the DFT code, with a cutoff of 510 eV (the middle of a smooth one), 3 × 3 k-points centred on Γ, Gaussian smearing of 0.15 eV extrapolated to zero, and a dipole correction. Spin is collinear, with a free moment. Each site and saddle is converged to 0.03 eV/Å on DFT's own forces, and each saddle's DFT curvature along its path is negative or nearly zero, unless a doubt says otherwise. Forces had an SCF tolerance of 1e-6 eV an atom, which is looser than the default. Each energy had the default, and the program's search for lower electronic states.", "PBEsol": "Converged in the same way at its own lattice constant (+0.1%), with a cutoff of 420 eV. Its points began at r²SCAN+rVV10's, and it had no search of its own for other sites or paths.", "RPBE": "Converged in the same way at its own lattice constant (+3.2%), with a cutoff of 420 eV. Its points began at r²SCAN+rVV10's, and it had no search of its own for other sites or paths.", "search": "The learned potential PET-OMat-S v1.0.0, corrected to this case's 414 r²SCAN+rVV10 points, proposed the structures. From 9 unlike places it found 19 sites and traced 133 paths between sites. Exchange with the surface's atoms isn't covered. Every energy here is DFT's, but which sites a saddle joins, and the stability of each point in other directions, rest on that corrected potential.", "left_out": "The energies have no zero-point or thermal part, and no spin–orbit coupling. The cell is neutral, and the surface has no defects but those named."}, "known_errors": ["No measurement on a strained, capped, alloyed or partly covered metal was compared. Against 87 measured barriers on flat faces, mostly of metals, r²SCAN+rVV10's median error is 26% (0.08 eV), more often too high than too low, which misses our mark of 20%. Between cases that share an adatom or a substrate and differ by over 0.1 eV, it has the right order in 169 of 186 pairs, with a mean error of 47% of the mean difference. The measurements have errors too, and those of different laboratories sometimes differ severalfold. On the 67 that all three have, the median errors are 25% in r²SCAN+rVV10, 26% in PBEsol and 19% in RPBE.", "Against 26 measured adsorption energies of metal atoms, nearly all on metals, r²SCAN+rVV10's median error is 26% (0.53 eV; always guessing the measured median gives 15%), and it binds too strongly in 21. That misses our mark of 10%.", "A harder search from other starts, begun on another potential, was made for 24 random cases of this sort. It changed none of 31 barriers by over 0.03 eV, and 2 more had a value in only one of the searches. Rearranged structures are only met by chance, and it met one over 0.1 eV below the usual search's lowest in 1 of those cases. In one its lowest site was 1.6 eV (20%) higher.", "In 15 random cases on flat metals, two more layers with a finer k-mesh and more vacuum changed barriers by a mean of 0.01 eV (2% of their mean size) and at most 0.03 eV, and adsorption energies by a mean of 0.04 eV (1% or less of their mean size) and at most 0.14 eV. In 1 case the larger cell gave no barrier. In one more the two cells' lowest sites were unlike structures, 2.8 eV apart.", "In 11 random cases on flat metals, a wider cell changed barriers by a mean of 0.01 eV (3% of their mean size) and at most 0.07 eV, and adsorption energies by a mean of 0.04 eV (1% of their mean size) and at most 0.11 eV. In one more the two cells' lowest sites were unlike structures, 1.1 eV apart."], "meanings": "An adsorption energy is from the clean slab and the free atom, and is negative where the atom binds. A barrier for hopping is the highest saddle on the lowest route that was found from the adatom's lowest site to a copy of it, less that site's energy. A structure counts as rearranged, and not as a site, if an atom of the slab has left its place, or if the adatom lies over 2 Å below where it would touch the slab from above (by covalent radii). The capping Cl isn't counted in that height, so a site may lie between the caps or under them. At a site the Cl may have moved to the next hollow, but not off the slab.", "doubts": ["Some of these results are doubtful; see the notes after them."], "energies_eV": {"barrier for hopping, in the easiest direction": {"r²SCAN+rVV10": 0.179, "PBEsol": 0.222, "RPBE": 0.217}, "adsorption energy": {"r²SCAN+rVV10": -3.898, "PBEsol": -4.333, "RPBE": -3.364}}, "agreement_between_methods": ["The barrier for hopping spans 0.043 eV among these 3 methods, or 21% of their mean size.", "The adsorption energy spans 0.969 eV among these 3 methods, or 25% of their mean size.", "They agree on the sign of each energy that more than one of them gives."], "rates_per_second": {"about": "At 25, 100, 250 and 400 °C, for crossing one copy of that saddle from the site that its barrier counts from, by transition-state theory with no tunnelling or recrossing. The prefactors haven't been checked against measurements, and an error of 0.1 eV in a barrier changes a rate 49-fold at 25 °C and 5.6-fold at 400 °C.", "hopping, in the easiest direction": {"prefactor": "6.2e12, 7.8e12, 1.1e13, 1.4e13 (assumed to be kT/h, so these rates may be tenfold off or more)", "r²SCAN+rVV10": "5.9e9, 3.0e10, 2.1e11, 6.4e11", "PBEsol": "1.1e9, 7.8e9, 7.9e10, 3.1e11", "RPBE": "1.3e9, 9.1e9, 8.9e10, 3.3e11", "fastest_over_slowest": "5.3, 3.8, 2.6, 2.1"}}, "routes_in_r²SCAN+rVV10": {"barrier for hopping, in the easiest direction": "Routes of this height span the whole plane. On the corrected potential one of them has 10 moves, of 0.1, 0.3, 0.7, 1.0, 0.9, 0.7, 0.3, 0.0, 1.0 and 0.1 Å, and advances by (5.0, 0.0) Å. A move of under 0.3 Å is the surface's own rearrangement, such as a dimer's flip. At its highest saddle it is mostly the surface's atoms that move."}, "sites_and_saddles_in_r²SCAN+rVV10": {"lowest site": {"nearest_neighbours_A": "1 Cl at 2.16, 1 Cl at 2.17, 2 Cu at 2.46, 1 Cu at 2.83, 1 Cu at 2.92", "height_over_the_clean_slab's_outermost_atom_A": 0.14, "most_displaced_atom_of_the_slab": "Cl, by 1.60 Å, with its neighbours 1 Co at 2.17, 1 Cu at 2.36 Å", "adatom's_Bader_charge_e": 0.72, "adatom's_Hirshfeld_moment_muB": 2.03, "cell's_moment_muB": 2.12, "change_in_the_work_function_eV": -0.14, "atoms_around_the_adatom_A": "Co 0.00 0.00 0.00; Cl -0.03 -2.11 0.47; Cl 0.03 2.12 0.44; Cu -1.29 0.04 -2.09; Cu 1.29 0.06 -2.09; Cu -0.02 -2.10 -1.90; Cu 0.03 2.21 -1.92; Cu 2.52 -2.09 -1.98; Cu -2.52 -2.12 -2.05; Cu -2.50 2.21 -2.00; Cu 2.53 2.24 -2.06; Cu 0.00 -0.69 -4.07"}, "saddle of the hop": {"energy_over_the_lowest_site_eV": 0.179, "nearest_neighbours_A": "2 Cl at 2.20, 1 Cu at 2.46, 1 Cu at 2.51, 1 Cl at 2.58, 1 Cu at 2.85", "height_over_the_clean_slab's_outermost_atom_A": 0.17, "most_displaced_atom_of_the_slab": "Cl, by 1.41 Å, with its neighbours 1 Co at 2.20, 1 Cu at 2.35 Å", "adatom's_Bader_charge_e": 0.79, "adatom's_Hirshfeld_moment_muB": 2.08, "cell's_moment_muB": 2.26, "change_in_the_work_function_eV": -0.07, "adatom's_rough_share_of_the_motion_along_the_path": 0.0, "atoms_around_the_adatom_A": "Co 0.00 0.00 0.00; Cl -0.22 2.15 0.40; Cl 0.66 -2.07 0.34; Cu -1.18 0.11 -2.15; Cu 1.37 0.11 -2.10; Cl -2.50 -0.63 -0.07; Cu 0.14 -2.06 -1.97; Cu 0.06 2.29 -1.93; Cu -2.46 -2.06 -2.01; Cu 2.64 -2.06 -2.06; Cu -2.44 2.33 -2.09; Cu 2.61 2.27 -2.01; Cu 0.09 -0.62 -4.10"}, "other site 1": {"energy_over_the_lowest_site_eV": 0.037, "nearest_neighbours_A": "1 Cl at 2.15, 1 Cl at 2.16, 1 Cu at 2.44, 1 Cu at 2.48, 1 Cu at 2.86, 1 Cu at 2.91", "height_over_the_clean_slab's_outermost_atom_A": 0.14, "most_displaced_atom_of_the_slab": "Cl, by 1.44 Å, with its neighbours 1 Cu at 2.33, 1 Cu at 2.37, 1 Cu at 2.38 Å", "adatom's_Bader_charge_e": 0.72, "adatom's_Hirshfeld_moment_muB": 2.02, "cell's_moment_muB": 2.08, "change_in_the_work_function_eV": -0.15, "atoms_around_the_adatom_A": "Co 0.00 0.00 0.00; Cl 0.53 2.05 0.41; Cl -0.28 -2.09 0.45; Cu 1.19 0.04 -2.14; Cu -1.36 0.03 -2.07; Cu -0.11 -2.13 -1.92; Cu -0.05 2.19 -1.92; Cu 2.42 -2.13 -2.00; Cu 2.46 2.24 -2.05; Cu -2.61 2.19 -1.98; Cu -2.61 -2.14 -2.05; Cl 3.71 -1.40 -0.16; Cu -0.08 -0.70 -4.08"}, "other site 2": {"energy_over_the_lowest_site_eV": 0.04, "nearest_neighbours_A": "2 Cl at 2.16, 1 Cu at 2.45, 1 Cu at 2.47, 1 Cu at 2.84", "height_over_the_clean_slab's_outermost_atom_A": 0.15, "most_displaced_atom_of_the_slab": "Cl, by 1.61 Å, with its neighbours 1 Co at 2.16, 1 Cu at 2.36 Å", "adatom's_Bader_charge_e": 0.73, "adatom's_Hirshfeld_moment_muB": 2.02, "cell's_moment_muB": 2.08, "change_in_the_work_function_eV": -0.13, "atoms_around_the_adatom_A": "Co 0.00 0.00 0.00; Cl 0.03 -2.10 0.48; Cl -0.05 2.12 0.44; Cu 1.25 0.05 -2.11; Cu -1.27 0.08 -2.12; Cu 0.00 -2.10 -1.91; Cu -0.03 2.25 -1.92; Cu -2.52 -2.13 -2.01; Cu 2.50 -2.12 -2.07; Cu 2.50 2.28 -2.01; Cu -2.53 2.28 -2.07; Cl -3.83 -1.38 -0.17; Cl 3.78 1.52 -0.16; Cu -0.01 -0.67 -4.09"}, "other site 3": {"energy_over_the_lowest_site_eV": 0.146, "nearest_neighbours_A": "1 Cl at 2.19, 1 Cl at 2.20, 1 Cu at 2.46, 1 Cu at 2.49, 1 Cl at 2.57, 1 Cu at 2.84", "height_over_the_clean_slab's_outermost_atom_A": 0.16, "most_displaced_atom_of_the_slab": "Cl, by 1.49 Å, with its neighbours 1 Cu at 2.44, 1 Cu at 2.46, 1 Cu at 2.51, 1 Co at 2.57 Å", "adatom's_Bader_charge_e": 0.78, "adatom's_Hirshfeld_moment_muB": 2.09, "cell's_moment_muB": 2.31, "change_in_the_work_function_eV": -0.12, "atoms_around_the_adatom_A": "Co 0.00 0.00 0.00; Cl 0.25 2.14 0.42; Cl -0.87 -2.00 0.29; Cu 1.21 -0.11 -2.14; Cu -1.34 -0.08 -2.10; Cl 2.44 -0.78 -0.05; Cu -0.06 2.09 -1.92; Cu -0.09 -2.26 -1.97; Cu 2.45 2.08 -2.10; Cu -2.56 2.07 -2.08; Cu 2.49 -2.31 -1.99; Cu -2.60 -2.29 -2.03; Cu -0.06 -0.85 -4.09"}}, "clean_surface": {"work_function_eV": {"r²SCAN+rVV10": 5.34, "PBEsol": 5.19, "RPBE": 5.28}}, "free_atom": {"moment_muB": {"r²SCAN+rVV10": 3.0, "PBEsol": 3.0, "RPBE": 3.0}}, "notes_on_the_results": {"doubts": ["The search in r²SCAN+rVV10 ended with a site or path that DFT hadn't converged and that might change a barrier."]}, "run_times": ["r²SCAN+rVV10 relaxation of a bulk metal in the DFT code (1 atoms): 8 s on 8 vCPUs (AMD EPYC).", "r²SCAN+rVV10 relaxation of a clean slab (68 atoms): 275 s on 16 vCPUs (AMD EPYC).", "search for sites and paths on the learned potential PET-OMat-S v1.0.0 (69 atoms): 1,080 s on 8 vCPUs (Intel Xeon).", "r²SCAN+rVV10 single points that steer the search in the DFT code, 91 runs (69 atoms): 160 to 1,788 s each on 16 vCPUs (AMD EPYC, AMD EPYC 9755, Intel Xeon, Intel Xeon 6975P-C, Intel Xeon Platinum 8488C).", "search for sites and paths on the learned potential PET-OMat-S v1.0.0, corrected to the DFT points so far, 18 runs (69 atoms): 1,581 to 2,931 s each on 16 vCPUs (AMD EPYC, Intel Xeon).", "r²SCAN+rVV10 points that settle a minimum, and its search for lower states, in the DFT code, 8 runs (69 atoms): 1,038 to 1,691 s each on 16 vCPUs (AMD EPYC, AMD EPYC 9755, Intel Xeon).", "r²SCAN+rVV10 points that settle a saddle, and its search for lower states, in the DFT code, 13 runs (69 atoms): 805 to 15,521 s each on 16 vCPUs (AMD EPYC, AMD EPYC 9755, Intel Xeon).", "r²SCAN+rVV10 single points that steer the search in the DFT code, 28 runs (69 atoms): 15 to 31 s each on one H100.", "r²SCAN+rVV10 points that settle a saddle, and its search for lower states, in the DFT code, 21 runs (69 atoms): 42 to 117 s each on one H100.", "r²SCAN+rVV10 points that settle a minimum, and its search for lower states, in the DFT code, 6 runs (69 atoms): 39 to 54 s each on one H100.", "r²SCAN+rVV10 single point of a clean slab, with the search for lower states, in the DFT code (68 atoms): 882 s on 16 vCPUs (Intel Xeon).", "r²SCAN+rVV10 states of a free atom in the DFT code (1 atoms): 152 s on 8 vCPUs (AMD EPYC).", "PBEsol relaxation of a bulk metal in the DFT code (1 atoms): 7 s on 8 vCPUs (AMD EPYC).", "PBEsol relaxation of a clean slab, 2 runs (68 atoms): 16 to 222 s each on 16 vCPUs (AMD EPYC).", "PBEsol single point of a clean slab, with the search for lower states, in the DFT code (68 atoms): 163 s on 16 vCPUs (AMD EPYC).", "PBEsol states of a free atom in the DFT code (1 atoms): 26 s on 8 vCPUs (AMD EPYC).", "PBEsol points that settle a minimum, and its search for lower states, in the DFT code, 3 runs (69 atoms): 29 to 34 s each on one H100.", "PBEsol points that settle a saddle, and its search for lower states, in the DFT code, 4 runs (69 atoms): 32 to 39 s each on one H100.", "RPBE relaxation of a bulk metal in the DFT code (1 atoms): 6 s on 8 vCPUs (AMD EPYC).", "RPBE relaxation of a clean slab, 2 runs (68 atoms): 19 to 204 s each on 16 vCPUs (AMD EPYC).", "RPBE single point of a clean slab, with the search for lower states, in the DFT code (68 atoms): 167 s on 16 vCPUs (AMD EPYC).", "RPBE states of a free atom in the DFT code (1 atoms): 30 s on 8 vCPUs (AMD EPYC).", "RPBE points that settle a minimum, and its search for lower states, in the DFT code, 3 runs (69 atoms): 44 to 51 s each on one H100.", "RPBE points that settle a saddle, and its search for lower states, in the DFT code, 4 runs (69 atoms): 43 to 62 s each on one H100.", "r²SCAN+rVV10 relaxation of a clean slab (68 atoms): 15 s on one H100.", "r²SCAN+rVV10 single point of a clean slab, with the search for lower states, in the DFT code (68 atoms): 28 s on one H100.", "PBEsol relaxation of a clean slab (68 atoms): 15 s on one H100.", "PBEsol single point of a clean slab, with the search for lower states, in the DFT code (68 atoms): 18 s on one H100.", "RPBE relaxation of a clean slab (68 atoms): 19 s on one H100.", "RPBE single point of a clean slab, with the search for lower states, in the DFT code (68 atoms): 23 s on one H100."]}